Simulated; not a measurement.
{"formula": "AgAlTe2", "space_group": "I-42d", "property": "relaxed structure and ground state", "method": {"name": "r²SCAN0", "program": "dft", "in_general": "The crystal is relaxed with density functional theory in a plane-wave PAW code, using r²SCAN0, a hybrid of r²SCAN with a quarter of exact exchange, with spin. DFT starts from a learned potential's guess (PET-MAD or PET-OMat) where that lies near the starting structure, and from the starting structure too where the guess goes far. A few collinear magnetic orders are tried wherever a moment survives, and the relaxation keeps the starting symmetry unless such an order lowers it. All this is at 0 K, for perfectly ordered crystals, without zero-point energy, spin–orbit coupling, a Hubbard U or long-range dispersion forces. Here r²SCAN relaxes each crystal first and searches its magnetic orders. r²SCAN0 then relaxes it again on a coarser k-mesh, and its energy is corrected to the usual mesh by the change that r²SCAN shows between the two. In HSE06, where we tested it, that leaves an error of about 2 meV per atom in an insulator, and up to 20 in a metal. Where both functionals give a crystal no moments and a gap of over 0.15 eV, and r²SCAN shows that the coarser mesh displaces its structure, that is corrected in the same way.", "caveats": ["Spin–orbit coupling, which is left out, may narrow this gap. In our tests on 257 tellurides, pooled over methods from PBE and r²SCAN to hybrids and G₀W₀, it took 0.2 eV off the gap in the median, and up to 0.6."]}, "values": {"volume_Å3_per_atom": 30.5, "density_g_per_cm3": 5.31, "formation_energy_eV_per_atom": -0.56, "band_gap_eV": 3.1, "least_direct_gap_eV": 3.1, "magnetic_order": "none"}, "structure": {"cell": {"a": 6.383, "c": 11.979}, "sites": [["Ag", "4a", 0, 0, 0], ["Al", "4b", 0, 0, 0.5], ["Te", "8d", 0.2751, 0.25, 0.125]], "relaxed_in": "r²SCAN0", "starting_structure": "a measured one from the Crystallography Open Database", "before_relaxation": {"space_group": "I-42d", "cell": {"a": 6.296, "c": 11.83}, "sites": [["Ag", "4a", 0, 0, 0], ["Al", "4b", 0, 0, 0.5], ["Te", "8d", 0.26, 0.25, 0.125]]}}, "measured": ["Measured at an unlisted temperature: a = 6.296 Å and c = 11.830 Å (Hahn et al., Zeitschrift für anorganische und allgemeine Chemie, 1953; COD 1509169). The relaxed volume is 4.1% larger. In the measured cell, the relaxed fractional coordinates put every atom within 0.10 Å of its measured place."], "notes_on_the_results": {"notes": ["Relaxed AgAlTe₂: space group I-42d, 8 atoms in the primitive cell, 30.50 Å³ per atom, 5.31 g/cm³", "Neighbours: Ag has 4 Te at 2.81 Å [AgTe₄ tetrahedron, angles 107 to 115°]. Al has 4 Te at 2.62 Å [AlTe₄ tetrahedron]. Te has 2 Al at 2.62 Å and 2 Ag at 2.81 Å.", "Formation energy: −0.560 eV per atom, from fcc Ag (space group Fm-3m), fcc Al (space group Fm-3m) and trigonal Te (space group P3_121).", "Magnetism: no moments.", "r²SCAN had relaxed the crystal to 30.72 Å³ per atom.", "Band gap (r²SCAN0): 3.10 eV, direct, at Γ. Spin–orbit coupling, which is left out, may narrow this gap. In our tests on 257 tellurides, pooled over methods from PBE and r²SCAN to hybrids and G₀W₀, it took 0.2 eV off the gap in the median, and up to 0.6. On this structure r²SCAN's gap is 1.78 eV, and direct."]}, "run_times": {"this_calculation": ["r²SCAN single point, 4 runs (8 atoms): from 5 s (3×3×3 k-mesh) to 21 s (147 k-points) on 4 vCPUs, summing to 41 s.", "r²SCAN relaxation (8 atoms, 36 k-points, 3 steps): 10 s on 4 vCPUs (Intel Xeon 6975P-C).", "r²SCAN0 relaxation (8 atoms, 3×3×3 k-mesh, 4 steps): 34 s on 16 vCPUs (Intel Xeon).", "r²SCAN single point with band energies, 2 runs (8 atoms, 36 k-points): 5 s (bands at 3 k-points) and 12 s (bands at 49 k-points) on 4 vCPUs (AMD EPYC).", "r²SCAN0 single point with band energies (8 atoms, 75 k-points, bands at 4 k-points): 70 s on 16 vCPUs (Intel Xeon).", "Together these used 32 vCPU-minutes."]}}